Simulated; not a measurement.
{"title": "Selective deposition: binding and first reactions of Et₂S [diethyl sulfide] on bare Mo(110)", "notation": "A star marks what is bound to the surface.", "series": [{"series": "Selective deposition: Et₂S [diethyl sulfide] on each surface", "what_changes": "the surface"}, {"series": "Selective deposition: each inhibitor on bare Mo(110)", "what_changes": "the inhibitor"}], "method": {"slab": "The slab was cut from the bulk crystal, with 4 atomic layers. The lowest 2 are held at the bulk's places. For this record DFT relaxed all but the 32 held atoms of the slab's 64 (Mo₆₄), in a periodic cell of 10.89 by 10.89 Å at 109° (1.12 nm²) that is 27.5 Å high.", "dft": "Plane-wave PAW DFT, with a cutoff of 510 eV (around which the plane waves fade out), a 3×3 mesh of k-points centred on Γ, Gaussian smearing of 0.2 eV and a dipole correction. Each gas is one molecule in a box, at the same cutoff. Structures were converged on r²SCAN+rVV10's own forces, to 0.03 eV/Å unless a doubt says otherwise, by our optimiser, in which a learned potential only chooses the next point. Each energy is then a single point with a search for lower electronic states, magnetic ones included. The values in optB88-vdW, rev-vdW-DF2 and RPBE are such single points on r²SCAN+rVV10's structures, and not those methods' own minima or saddles. RPBE has no dispersion term, so can put a state that dispersion binds, as it does a large adsorbed molecule, far too high.", "search_for_poses": "Poses of the whole molecule were proposed by the learned potential PET-MAD-S 1.6.0 and another learned potential, from 240 starts and by brief heating. DFT relaxed 5 of the lowest. The bound state is the lowest that stayed whole, of those and of the reactions' own starts, and a lower one may exist.", "search_for_reactions": "The sorts of reaction were chosen by rule, from the molecule's groups and the face's sites. Each was searched with the potential PET-MAD (PET-MAD-S 1.6, learned from r²SCAN without spin), with D3(BJ) added, from many docked starts at a few sites of each kind and from the lowest poses, by climbing from half-made bonds and by driving them. DFT followed the likeliest paths of the likeliest sorts, going by their tops and by how firmly their products are held. A product is its own path's, and a lower one may lie at another site. A saddle has a negative curvature in DFT, and was followed down on both sides. No barrier was searched for between the gas, the bound state and a path's own start. A lower path, or another reaction altogether, may exist.", "warnings": "The optimiser's points go through the program's interface for dynamics, which can warn of a trajectory's energy whenever the search jumps to an unrelated structure. A real change of electronic state at a given structure shows against its single point, and is then listed as a doubt.", "states": "All of these are r²SCAN+rVV10's, unless a key names another method. An atom's number is its place in the cell, and a bonded neighbour is any atom within about 1.3 times the sum of the covalent radii, which at a saddle can be a mere contact. Energies count from the surface before the step, with any arriving gas far away. An imaginary wavenumber is from DFT's curvature along a direction that the optimiser's model gave, so its size is a lower limit. Where a molecule has no bound empty level, its LUMO is a state of its box. A d band's centre is taken from 10 eV below the Fermi level to 5 eV above. The dipole is the whole cell's, and is positive where its positive end is on top. Lists of vibrations hold the other atoms still, and so can give a smaller imaginary one. Positions are those of the molecule and the atoms that hold it, with the vacuum along +z."}, "known_errors": ["This method's transition states missed our check against measurements: r²SCAN+rVV10 put 18 of 19, mostly of small molecules on silicon and metals, lower against the gas than experiments do, and was off by 0.38 eV on average (76% of their mean size, or 3.7 decades in a rate at 250 °C), and rev-vdW-DF2 by 0.30 eV (59%). A second check judged r²SCAN+rVV10's mean errors by pass marks that we fixed beforehand. Its measurements are mostly of small molecules, and its desorptions mostly of weakly bound ones, near 200 K. The 55 free-energy barriers to desorption from metals were 22% off, mostly too high, which passes, but is no better than guessing one value for all (rev-vdW-DF2 was 30% off, mostly too low, and misses). Without Au and Ag r²SCAN+rVV10's error is 32%, which would miss. The 31 on bare oxides and graphite were 18% off, which passes (rev-vdW-DF2 was 29% off, and misses). The 20 prefactors of desorption were 1.5 decades off, mostly too high, which only just passes, but is no better than guessing one value for all. The 16 free-energy barriers to a first reaction on metals were 26% off, mostly too low, which misses (rev-vdW-DF2 was 26% off, mostly too low, and misses). The 14 free-energy barriers to a layer's decomposition on metals were 51% off, mostly too high, which misses, and is no better than guessing one value for all (rev-vdW-DF2 was 50% off, and misses). The worst was four times too high, in a perfect layer that left its fragments no free site, and 3 more layers gave no value. The 10 chances that a precursor reacts at a collision were 4.2 decades off, too high in 8, which misses, and is no better than guessing one value for all (rev-vdW-DF2 was 4.0 decades off, too high in 8, and misses). About half of those references are our estimates from the dose that saturates a face, whereas the calculation is for its best site. The 12 chances that H₂ or CH₄ reacts at a collision with a metal were 1.6 decades off, too high in 12, which passes (rev-vdW-DF2 was 1.0 decades off, too high in 10, and passes). The 43 full layers' densities were 27% off, which misses. On metals the outcome was right for 42 of 43 molecules that react on heating, and 18 of 27 that leave whole, which misses. Another 5 of its slowest cases hadn't ended. No rate was checked for a precursor of Mo, Ru or Hf, on a native oxide, or for any precursor on a layer.", "In r²SCAN+rVV10, 39 bound states moved by 0.02 eV on average (1% of the binding), and by 0.2 eV at most. The tops of 34 fastest reactions moved by 0.11 eV (11% of the barrier): four were lower by 0.1 to 0.5 eV, and three were higher, the worst by 0.8 and 1.2 eV. Once a slower reaction's top fell by 0.5 eV, which made it the fastest. Both searches share their potentials and their rules for sites, so they can miss the same path.", "Outside the rates, energies are electronic ones, extrapolated to no smearing, with no zero-point, thermal or entropy terms and no spin–orbit coupling. They hold for this slab and coverage, and the slab's size wasn't varied for this case.", "The face is one ideal slab, without steps, defects or impurities other than any that its description names, and it carries one such molecule in each cell.", "These are calculated steps on ideal slabs, and no forecast of whether or where a film grows, even where the methods agree. A rule that we built on such steps called 22 of 50 published cases of selective deposition rightly (44%), where always saying “no selectivity” gets 25."], "binding": {"value": {"quantity": "adsorption energy, which is negative where it binds. With its sign turned it's the barrier to desorption, if none lies in the way of adsorption", "eV": {"r²SCAN+rVV10": -2.35, "optB88-vdW": -2.1, "rev-vdW-DF2": -2.13, "RPBE": -0.97}, "agreement": "The slab's 3 methods with dispersion agree on the sign, and span 0.25 eV, or 11% of r²SCAN+rVV10's value. RPBE, without dispersion, has the same sign as r²SCAN+rVV10."}, "relaxed_poses_above_the_lowest_in_r²SCAN+rVV10_eV": "0.00, 0.02, 0.04, 0.05, 0.07. These are the relaxations' own energies, before any search for a lower magnetic state.", "held_by": "2 bonds between its S and the face's Mo", "shortest_distances_Å": {"its S to the face's Mo": 2.43}, "states": {"the surface alone": {"bonded_neighbours_Å": {"Mo49": "10 Mo at 2.65 to 3.15", "Mo53": "10 Mo at 2.65 to 3.14"}, "bader_charges_e": {"Mo49": -0.07, "Mo53": -0.07}, "work_function_eV": 4.74, "d_band_centres_from_the_fermi_level_eV": {"Mo49": -0.34, "Mo53": -0.34}, "dipole_e_Å": 0.08}, "the free molecule": {"bonded_neighbours_Å": {"S67": "C66 1.81, C68 1.81"}, "bader_charges_e": {"S67": -0.04}, "homo_lumo_gap_eV": {"r²SCAN+rVV10": 5.05}}, "the bound molecule": {"bonded_neighbours_Å": {"Mo49": "S67 2.43, 10 Mo at 2.68 to 3.16", "Mo53": "S67 2.43, 10 Mo at 2.68 to 3.16", "S67": "C66 1.84, C68 1.84, Mo53 2.43, Mo49 2.43"}, "bader_charges_e": {"Mo49": 0.13, "Mo53": 0.13, "S67": -0.28, "sum over the atoms from the gas": -0.2}, "work_function_eV": 3.58, "dipole_e_Å": 0.78}}, "vibrations": {"method": "r²SCAN+rVV10, harmonic, with imaginary wavenumbers written as negative", "moving_atoms": "C4H10S", "zero_point_energy_less_the_reactants_eV": 0.0, "wavenumbers_per_cm": [3100, 3099, 3082, 3080, 3064, 3063, 2999, 2999, 2978, 2975, 1478, 1475, 1471, 1470, 1428, 1420, 1395, 1392, 1274, 1250, 1247, 1242, 1065, 1055, 1049, 1004, 973, 972, 759, 731, 620, 591, 381, 378, 283, 239, 200, 197, 168, 155, 114, 73, 64, 58, 34]}, "positions_Å": "Mo49 3.59 5.18 12.66; Mo53 6.39 5.09 12.66; C65 3.60 6.81 16.41; C66 4.97 6.54 15.84; S67 4.99 5.14 14.64; C68 5.02 3.74 15.84; C69 6.39 3.46 16.41; H70 3.64 7.69 17.06; H71 3.22 5.97 16.99; H72 2.88 7.02 15.61; H73 5.34 7.39 15.26; H74 5.72 6.31 16.60; H75 4.64 2.88 15.27; H76 4.27 3.97 16.61; H77 6.78 4.31 16.98; H78 6.35 2.59 17.07; H79 7.10 3.25 15.60"}, "reactions": [{"sort": "scission of one of its C–H bonds", "equation": "Et₂S → C₄H₉S* + H*, by C–H scission", "reacting_bonds": {"where_the_path's_search_began": "at a C bonded to one C, two H and one S, over one Mo atom", "bonds_to_break": ["C68–H75"], "pairs_that_the_search_drew_together": ["H75–Mo62", "C68–Mo62"]}, "outcome": "One saddle was found on the path. The product has a lower form, which a learned potential found and DFT relaxed, and the way to it wasn't calculated. The reaction energy is that form's.", "values": [{"quantity": "barrier, from the bound molecule to the highest saddle", "eV": {"r²SCAN+rVV10": 0.62, "optB88-vdW": 0.7, "rev-vdW-DF2": 0.61, "RPBE": 0.81}, "agreement": "The slab's 3 methods with dispersion span 0.09 eV, or 15% of r²SCAN+rVV10's value."}, {"quantity": "energy of the highest saddle, from the reactants apart", "eV": {"r²SCAN+rVV10": -1.73, "optB88-vdW": -1.4, "rev-vdW-DF2": -1.51, "RPBE": -0.16}, "agreement": "The slab's 3 methods with dispersion agree on the sign, and span 0.33 eV, or 19% of r²SCAN+rVV10's value. RPBE, without dispersion, has the same sign as r²SCAN+rVV10."}, {"quantity": "reaction energy with all the products on the surface, from the reactants apart", "eV": {"r²SCAN+rVV10": -2.85, "optB88-vdW": -2.43, "rev-vdW-DF2": -2.54, "RPBE": -1.15}, "agreement": "The slab's 3 methods with dispersion agree on the sign, and span 0.42 eV, or 15% of r²SCAN+rVV10's value. RPBE, without dispersion, has the same sign as r²SCAN+rVV10."}], "states": [{"state": "the path's start", "is": "a minimum", "energy_eV": -2.29, "lengths_Å": {"C68–H75": 1.1, "H75–Mo62": 2.48, "C68–Mo62": 3.28}, "bonded_neighbours_Å": {"Mo62": "10 Mo at 2.61 to 3.14", "C68": "H76 1.09, H75 1.10, C69 1.51, S67 1.84", "H75": "C68 1.10"}, "bader_charges_e": {"Mo62": -0.01, "C68": -0.06, "H75": 0.0, "sum over the atoms from the gas": -0.25}, "work_function_eV": 3.49, "dipole_e_Å": 0.84, "other_bonds_since_the_reactants": "Mo57–S67 and Mo58–S67 formed"}, {"state": "the saddle", "is": "a saddle", "energy_eV": -1.73, "lengths_Å": {"C68–H75": 1.44, "H75–Mo62": 1.82, "C68–Mo62": 2.42}, "imaginary_wavenumber_per_cm": 1047, "bonded_neighbours_Å": {"Mo62": "H75 1.82, C68 2.42, 10 Mo at 2.70 to 3.14, S67 2.84", "C68": "H76 1.09, C69 1.51, S67 1.82, Mo62 2.42", "H75": "Mo62 1.82"}, "bader_charges_e": {"Mo62": 0.22, "C68": -0.26, "H75": -0.12, "sum over the atoms from the gas": -0.56}, "work_function_eV": 3.65, "dipole_e_Å": 0.74, "other_bonds_since_the_reactants": "Mo57–S67, Mo58–S67 and Mo62–S67 formed"}, {"state": "the path's end", "is": "a minimum", "energy_eV": -2.7, "lengths_Å": {"C68–H75": 2.62, "H75–Mo62": 1.99, "C68–Mo62": 2.27}, "bonded_neighbours_Å": {"Mo62": "H75 1.99, C68 2.27, 10 Mo at 2.74 to 3.18, S67 2.91", "C68": "H76 1.09, C69 1.52, S67 1.77, Mo62 2.27", "H75": "Mo50 1.92, Mo62 1.99, Mo51 1.99"}, "bader_charges_e": {"Mo62": 0.41, "C68": -0.35, "H75": -0.48, "sum over the atoms from the gas": -1.04}, "work_function_eV": 3.8, "dipole_e_Å": 0.64, "other_bonds_since_the_reactants": "Mo50–H75, Mo51–H75, Mo57–S67, Mo58–S67 and Mo62–S67 formed"}, {"state": "the settled product", "bonded_neighbours_Å": {"Mo62": "H75 2.04, C68 2.26, 10 Mo at 2.68 to 3.19, S67 2.85", "C68": "H76 1.13, C69 1.52, S67 1.81, Mo62 2.26, Mo61 2.56", "H75": "Mo63 1.92, Mo51 2.00, Mo62 2.04"}, "bader_charges_e": {"Mo62": 0.38, "C68": -0.41, "H75": -0.49}, "work_function_eV": 3.73, "dipole_e_Å": 0.68}], "vibrations_at_its_top": {"method": "r²SCAN+rVV10, harmonic, with imaginary wavenumbers written as negative", "moving_atoms": "C4H10MoS", "zero_point_energy_less_the_reactants_eV": -0.18, "wavenumbers_per_cm": [3102, 3076, 3068, 3056, 3043, 3029, 3017, 2982, 2975, 1726, 1480, 1467, 1463, 1460, 1446, 1381, 1377, 1261, 1249, 1228, 1112, 1059, 1047, 1035, 996, 978, 967, 767, 634, 585, 541, 415, 395, 320, 263, 240, 220, 196, 195, 182, 143, 138, 127, 86, 79, 66, 42, -1051]}, "positions_Å": {"the saddle": "Mo57 -1.76 5.13 12.64; Mo58 -2.80 7.74 12.66; Mo62 0.01 7.73 12.64; C65 -3.87 5.50 16.01; C66 -2.62 6.31 16.19; S67 -1.78 6.64 14.55; C68 -0.16 7.32 15.02; C69 -0.24 8.57 15.87; H70 -4.33 5.28 16.98; H71 -3.66 4.54 15.52; H72 -4.62 6.04 15.41; H73 -2.82 7.30 16.62; H74 -1.87 5.79 16.78; H75 0.98 7.44 14.15; H76 0.35 6.50 15.54; H77 -0.54 8.35 16.89; H78 0.75 9.05 15.89; H79 -0.94 9.29 15.44", "the settled product": "Mo51 1.82 10.26 12.60; Mo57 -1.82 5.08 12.55; Mo58 -2.76 7.73 12.69; Mo61 0.97 5.16 12.68; Mo62 0.03 7.67 12.64; Mo63 -0.92 10.29 12.59; C65 -1.89 4.63 16.63; C66 -2.40 5.99 16.19; S67 -1.72 6.45 14.53; C68 0.09 6.57 14.62; C69 0.64 7.35 15.81; H70 -2.32 4.38 17.61; H71 -0.80 4.62 16.73; H72 -2.18 3.86 15.92; H73 -3.48 6.01 16.03; H74 -2.13 6.80 16.87; H75 0.38 9.39 13.67; H76 0.43 5.50 14.73; H77 0.46 6.84 16.76; H78 1.72 7.46 15.69; H79 0.21 8.34 15.86"}}, {"sort": "scission of its C–S bond", "equation": "Et₂S → C₂H₅S* + C₂H₅*", "reacting_bonds": {"where_the_path's_search_began": "over one Mo atom", "bonds_to_break": ["C68–S67"], "pairs_that_the_search_drew_together": ["C68–Mo64", "S67–Mo64"]}, "outcome": "One saddle was found on the path.", "values": [{"quantity": "barrier, from the bound molecule to the highest saddle", "eV": {"r²SCAN+rVV10": 0.75, "optB88-vdW": 0.8, "rev-vdW-DF2": 0.76, "RPBE": 0.94}, "agreement": "The slab's 3 methods with dispersion span 0.05 eV, or 7% of r²SCAN+rVV10's value."}, {"quantity": "energy of the highest saddle, from the reactants apart", "eV": {"r²SCAN+rVV10": -1.6, "optB88-vdW": -1.3, "rev-vdW-DF2": -1.37, "RPBE": -0.04}, "agreement": "The slab's 3 methods with dispersion agree on the sign, and span 0.30 eV, or 19% of r²SCAN+rVV10's value. RPBE, without dispersion, has the same sign as r²SCAN+rVV10."}, {"quantity": "reaction energy with all the products on the surface, from the reactants apart", "eV": {"r²SCAN+rVV10": -3.67, "optB88-vdW": -3.17, "rev-vdW-DF2": -3.29, "RPBE": -1.93}, "agreement": "The slab's 3 methods with dispersion agree on the sign, and span 0.50 eV, or 14% of r²SCAN+rVV10's value. RPBE, without dispersion, has the same sign as r²SCAN+rVV10."}], "states": [{"state": "the saddle", "is": "a saddle", "energy_eV": -1.6, "lengths_Å": {"C68–S67": 2.28, "C68–Mo64": 2.58, "S67–Mo64": 2.55}, "imaginary_wavenumber_per_cm": 312, "bonded_neighbours_Å": {"Mo64": "S67 2.55, C68 2.58, 10 Mo at 2.69 to 3.22", "S67": "C66 1.87, Mo52 2.38, Mo63 2.38, Mo64 2.55", "C68": "H75 1.09, H76 1.11, C69 1.50, Mo64 2.58"}, "bader_charges_e": {"Mo64": 0.24, "S67": -0.56, "C68": -0.2, "sum over the atoms from the gas": -0.64}, "work_function_eV": 3.71, "dipole_e_Å": 0.7, "other_bonds_since_the_reactants": "Mo52–S67 and Mo63–S67 formed"}, {"state": "the path's end", "is": "a minimum", "energy_eV": -3.67, "lengths_Å": {"C68–S67": 4.28, "C68–Mo64": 2.33, "S67–Mo64": 3.32}, "bonded_neighbours_Å": {"Mo64": "C68 2.33, 10 Mo at 2.64 to 3.16", "S67": "C66 1.85, Mo52 2.42, Mo63 2.43, Mo51 2.44", "C68": "H75 1.11, H76 1.13, C69 1.53, Mo64 2.33, Mo61 2.42, Mo60 2.46"}, "bader_charges_e": {"Mo64": 0.24, "S67": -0.71, "C68": -0.46, "sum over the atoms from the gas": -1.16}, "work_function_eV": 3.57, "dipole_e_Å": 0.78, "other_bonds_since_the_reactants": "Mo51–S67, Mo52–S67, Mo60–C68, Mo60–H76, Mo61–C68, Mo61–C69, Mo61–H77 and Mo63–S67 formed"}]}], "rates": {"about": "Rates are by transition-state theory, from each named method's energies on r²SCAN+rVV10's structures, with a value for each temperature. The spread is the range of the methods' logarithms. rev-vdW-DF2 and optB88-vdW are close kin, so their agreement shows little. Gases are ideal, with their translation, rigid rotation, symmetry number and spin. Calculated vibrations are r²SCAN+rVV10's harmonic ones, of the whole molecule and of the surface's light atoms that it engages. A small imaginary one counts as real, and any under 50 cm⁻¹ is raised to that. Estimated vibrations come from a rule of ours, which turns a gas's rigid motions into soft vibrations and is fitted to calculated ones, so their prefactors are only typical ones. On 919 calculated states, most of them outside that fit, it misses the free energy's thermal part by 12% on average (about 13-fold in a rate at 280 °C), and by far more with bulky ligands, so it's shifted to match a like calculated state where there is one. Every site is taken to cover 0.2 nm², to match the calculated one, to ignore its neighbours and to trap each molecule that strikes it while it's empty. Desorption follows from that by detailed balance. “At once” marks a constant over kT/h, about 10¹³ s⁻¹, where this theory fails and no spread is given. A reaction's rate is how fast an unreacted site is converted for good, if that were its only reaction. A product can fall back until its by-product leaves, or until a further step uses it up, which is assumed to take a second. Only the time that a site spends unreacted is counted, so a rate can exceed that step's. An H atom that splits off an arriving molecule on a metal is assumed not to return. The rate includes the wait for a molecule, so it can't exceed the collisions, and methods that all reach that limit may still differ on the barrier. Tunnelling, other conformers and a weakly bound molecule's free gliding are left out, so the spread isn't the whole error. These are single steps on an ideal face, and not rates of growth.", "celsius": [150, 250, 350, 450], "gas_pressure_Pa": 10, "log10_collisions_with_a_site_per_second": [4.4, 4.4, 4.3, 4.3], "the_whole_molecule": {"vibrations": "calculated", "entropy_of_adsorption_J_per_mol_K_at_250_C_and_1_bar": -173, "desorption": {"log10_prefactor_per_second_at_250_C": 17.2, "arrhenius_activation_energy_eV_at_250_C": {"r²SCAN+rVV10": 2.26, "rev-vdW-DF2": 2.05, "optB88-vdW": 2.02}, "log10_rate_constant_per_second": {"r²SCAN+rVV10": [-9.8, -4.6, -1.1, 1.4], "rev-vdW-DF2": [-7.2, -2.5, 0.7, 2.9], "optB88-vdW": [-6.9, -2.3, 0.8, 3.1], "spread": [2.9, 2.3, 1.9, 1.7]}}, "log10_share_of_sites_taken_if_it_did_not_react": {"r²SCAN+rVV10": [0.0, 0.0, 0.0, 0.0], "rev-vdW-DF2": [0.0, 0.0, 0.0, 0.0], "optB88-vdW": [0.0, 0.0, 0.0, 0.0], "spread": [0.0, 0.0, 0.0, 0.0]}}, "reactions": [{"equation": "Et₂S → C₄H₉S* + H*, by C–H scission", "note": "By r²SCAN+rVV10 at 450 °C its H could return within a second, so its rate holds only if that H is carried off.", "vibrations": "calculated", "over_its_transition_state_from_the_bound_molecule": {"log10_prefactor_per_second_at_250_C": 12.9, "arrhenius_activation_energy_eV_at_250_C": {"r²SCAN+rVV10": 0.47, "rev-vdW-DF2": 0.47, "optB88-vdW": 0.56}, "log10_rate_constant_per_second": {"r²SCAN+rVV10": [7.3, 8.3, 9.1, 9.6], "rev-vdW-DF2": [7.3, 8.4, 9.1, 9.6], "optB88-vdW": [6.2, 7.5, 8.4, 9.0], "spread": [1.1, 0.9, 0.7, 0.6]}}, "log10_reverse_rate_constant_per_second": {"r²SCAN+rVV10": [0.1, 2.7, 4.4, 5.7], "rev-vdW-DF2": [1.2, 3.6, 5.2, 6.4], "optB88-vdW": [1.2, 3.6, 5.2, 6.4], "spread": [1.1, 0.9, 0.8, 0.7]}, "log10_chance_that_a_colliding_molecule_reacts_before_it_leaves": {"r²SCAN+rVV10": [0.0, 0.0, 0.0, 0.0], "rev-vdW-DF2": [0.0, 0.0, 0.0, 0.0], "optB88-vdW": [0.0, 0.0, 0.0, 0.0], "spread": [0.0, 0.0, 0.0, 0.0]}, "log10_rate_per_site_per_second_if_it_were_the_only_reaction": {"r²SCAN+rVV10": [4.4, 4.4, 4.3, 4.3], "rev-vdW-DF2": [4.4, 4.4, 4.3, 4.3], "optB88-vdW": [4.4, 4.4, 4.3, 4.3], "spread": [0.0, 0.0, 0.0, 0.0]}}, {"equation": "Et₂S → C₂H₅S* + C₂H₅*", "vibrations": "calculated and estimated", "over_its_transition_state_from_the_bound_molecule": {"log10_prefactor_per_second_at_250_C": 13.2, "log10_rate_constant_per_second": {"r²SCAN+rVV10": [5.0, 6.6, 7.6, 8.4], "rev-vdW-DF2": [4.9, 6.5, 7.6, 8.3], "optB88-vdW": [4.4, 6.1, 7.2, 8.0], "spread": [0.6, 0.5, 0.4, 0.4]}}, "log10_rate_per_site_per_second_if_it_were_the_only_reaction": {"r²SCAN+rVV10": [4.3, 4.4, 4.3, 4.3], "rev-vdW-DF2": [4.3, 4.4, 4.3, 4.3], "optB88-vdW": [4.1, 4.4, 4.3, 4.3], "spread": [0.2, 0.0, 0.0, 0.0]}}]}, "run_times": ["placing of the adsorbate's starts, by geometry alone: 4 s on 4 vCPUs (Intel Xeon).", "relaxations with a learned potential, and not DFT, 2 runs (79 atoms): 2 to 23 s each on one shared H100.", "anneals by molecular dynamics, and relaxations with a learned potential, and not DFT, 3 runs (79 atoms): 35 to 80 s each on one shared H100.", "search for poses with the learned potential PET-MAD-S 1.6.0 and D3 (79 atoms): 725 s on 16 vCPUs (AMD EPYC).", "r²SCAN+rVV10 relaxation, with the learned potential PET-MAD choosing the steps, 8 runs (64 to 79 atoms): 118 to 441 s each on 16 vCPUs (AMD EPYC).", "r²SCAN+rVV10 single point, with a search for lower electronic states, 10 runs (64 to 79 atoms): 643 to 1,116 s each on 16 vCPUs (AMD EPYC, Intel Xeon).", "r²SCAN+rVV10 relaxation of a molecule in the DFT code, with the learned potential PET-MAD choosing the steps (15 atoms): 19 s on 8 vCPUs (AMD EPYC).", "r²SCAN+rVV10 single point of a molecule in the DFT code, with a search for lower electronic states (15 atoms): 21 s on 8 vCPUs (AMD EPYC).", "search for the step's paths with the learned potential PET-MAD and D3(BJ), 2 runs (79 atoms): 984 to 2,543 s each on 16 vCPUs (AMD EPYC).", "r²SCAN+rVV10 search for saddles and their ends in the DFT code, with the learned potential PET-MAD choosing the steps, 2 runs (79 atoms): 3,562 to 3,583 s each on 16 vCPUs (AMD EPYC).", "rev-vdW-DF2 single point, with a search for lower electronic states, 3 runs (64 to 79 atoms): 342 to 520 s each on 16 vCPUs (AMD EPYC).", "optB88-vdW single point, with a search for lower electronic states, 3 runs (64 to 79 atoms): 237 to 579 s each on 16 vCPUs (AMD EPYC).", "RPBE single point, with a search for lower electronic states, 3 runs (64 to 79 atoms): 231 to 700 s each on 16 vCPUs (AMD EPYC).", "rev-vdW-DF2 single point of a molecule in the DFT code, with a search for lower electronic states (15 atoms): 21 s on 8 vCPUs (AMD EPYC).", "optB88-vdW single point of a molecule in the DFT code, with a search for lower electronic states (15 atoms): 21 s on 8 vCPUs (AMD EPYC).", "RPBE single point of a molecule in the DFT code, with a search for lower electronic states (15 atoms): 13 s on 8 vCPUs (AMD EPYC).", "rev-vdW-DF2 single points on 3 structures in the DFT code, with a search for lower electronic states, 2 runs (79 atoms): 1,461 to 1,483 s each on 16 vCPUs (AMD EPYC, Intel Xeon).", "optB88-vdW single points on 3 structures in the DFT code, with a search for lower electronic states, 2 runs (79 atoms): 1,193 to 1,450 s each on 16 vCPUs (AMD EPYC).", "RPBE single points on 3 structures in the DFT code, with a search for lower electronic states, 2 runs (79 atoms): 1,301 to 1,451 s each on 16 vCPUs (AMD EPYC, Intel Xeon).", "r²SCAN+rVV10 force constants by finite differences in the DFT code, 10 runs (64 to 79 atoms): 397 to 3,926 s each on 16 vCPUs (AMD EPYC).", "r²SCAN+rVV10 force constants by finite differences in the DFT code (15 atoms): 501 s on 8 vCPUs (AMD EPYC)."]}